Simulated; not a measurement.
{"formula": "NpTi2O6", "space_group": "C2/m", "property": "electric field gradients and quadrupole couplings", "method": {"name": "r²SCAN+U (U = 1 eV on Np and 1.4 eV on Ti)", "program": "dft", "known_error": "In our tests on 74 crystals, none a known magnet or with a U, 83 quadrupole couplings lay typically 10% from the measured ones, but small ones can be far off, and in four salts with nearly degenerate d orbitals Fe's Mössbauer splittings were mostly 1.6 to 3 times too large."}, "notes": ["The gradients are for atoms at rest. Vzz is the tensor's principal value of largest size. A coupling is the size of eQVzz/h, for the isotope's tabulated quadrupole moment Q (Stone, IAEA, INDC(NDS)-0833, 2021). A site's number counts its element's sites in the structure's order.", "Spin–orbit coupling is left out, which can move the gradients at and beside Np. In our tests it moved some heavy elements' by next to nothing, and Bi's in Bi₂Se₃ by over half.", "The gradients are those of the magnetic state, whose order, uneven filling of the orbitals or slight distortion can give a site a gradient or an asymmetry that the structure's symmetry forbids. Where it makes a site's atoms differ, the largest is given. An NQR line leaves out the hyperfine field of that order, which would split it.", "The remaining notes are on the crystal's structure and ground state.", "The ground state's moments on neptunium are the spins alone, without the orbital moments that spin–orbit coupling brings. The real moments on neptunium, and their order, may be quite different, or they may vanish.", "r²SCAN+U can choose the wrong magnetic order, or give one to a crystal that really has none."], "caution": "The crystal's structure or ground state is in some doubt; see the notes after the results.", "structure": {"cell": {"a": 9.856, "b": 3.762, "c": 6.91, "beta": 118.96}, "sites": [["Np", "2a", 0, 0, 0], ["Ti", "4i", 0.1772, 0, 0.6109], ["O", "4i", 0.0224, 0, 0.692], ["O", "4i", 0.2782, 0, 0.403], ["O", "4i", 0.3484, 0, 0.897]], "relaxed_in": "r²SCAN+U (U = 1 eV on Np and 1.4 eV on Ti)", "starting_structure": "a calculated one, made by putting other elements into a structure from the Materials Project or the Crystallography Open Database and relaxing it with the learned potential PET-OMat"}, "values": {"sites": {"Np": {"Vzz_1e21_V_per_m2": null}, "Ti": {"Vzz_1e21_V_per_m2": -1.02, "asymmetry": 0.15, "Vzz_axis": "at 65° to its shortest bond (to O)", "isotope": "49Ti", "quadrupole_coupling_size_MHz": 6.08, "highest_NQR_line_MHz": 1.3}, "O1": {"Vzz_1e21_V_per_m2": 1.26, "asymmetry": 0.07, "isotope": "17O", "quadrupole_coupling_size_MHz": 0.782, "highest_NQR_line_MHz": 0.234}, "O2": {"Vzz_1e21_V_per_m2": 1.98, "asymmetry": 0.51, "isotope": "17O", "quadrupole_coupling_size_MHz": 1.23, "highest_NQR_line_MHz": 0.351}, "O3": {"Vzz_1e21_V_per_m2": -0.3, "asymmetry": 0.7, "isotope": "17O", "quadrupole_coupling_size_MHz": 0.184, "highest_NQR_line_MHz": 0.051}}}, "ground_state": {"method": "r²SCAN+U", "program": "dft", "energy_above_hull_meV_per_atom": 0, "magnetic_order": "ferromagnetic", "kind_of_order_is_decided_in_this_method": false}, "notes_on_the_results": {"notes": ["In 10²¹ V/m², Vzz comes out as +46.8 (asymmetry 0.75) at Np. That isn't given as a value, since the f shell may be partly filled, and this calculation can't be relied on for which of its orbitals are filled.", "The remaining notes are on the crystal's structure and ground state.", "Learned potentials relaxed some other structures of this formula and put them higher, and DFT didn't calculate them, so one may still be lower.", "The magnetic order is undecided, since the lowest states are too close to rank with confidence.", "The gap depends on the order: in r²SCAN+U and on the same k-points, another state, with opposed spins and no net moment, has a gap that is 0.07 eV wider.", "The electrons with a U may settle in several states, and this is the lowest that a search found in this cell."]}, "run_times": {"this_property": ["r²SCAN+U single point with electric field gradients (9 atoms, 576 k-points, spin-polarised): 20 s on 16 vCPUs (AMD EPYC)."]}}